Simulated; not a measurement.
{"formula": "YAgAu2", "space_group": "Fm-3m", "property": "Bader charges", "method": {"name": "r²SCAN, with Bader's analysis of the density", "program": "our DFT code", "known_error": "In our tests on over 100 crystals, our DFT code's and VASP's mean charges of an element differed by 0.01 e in the median, and by about 0.3 e at most, in perchlorates, where our DFT code's match a calculation with all the electrons."}, "notes": ["A Bader charge is not an oxidation state: in a salt it's usually smaller, and in an alloy it also counts how the atoms share the space.", "Our own script averages the atoms' charges, and gives any maximum of the density on a bond between two like atoms of a non-metal or metalloid to those atoms.", "Electrons between the atoms, as in an electride, count as an atom's unless the density has a maximum there.", "The values leave out spin–orbit coupling."], "structure": {"cell": {"a": 6.864}, "sites": [["Y", "4a", 0, 0, 0], ["Ag", "4b", 0.5, 0.5, 0.5], ["Au", "8c", 0.25, 0.25, 0.25]], "relaxed_in": "r²SCAN", "starting_structure": "a calculated one from the Alexandria database"}, "values": {"mean_charges_e": {"Y": 1.84, "Ag": -0.05, "Au": -0.89}, "mean_basin_volumes_Å3": {"Y": 14.2, "Ag": 18.6, "Au": 24.0}}, "ground_state": {"method": "r²SCAN", "program": "our DFT code", "energy_above_hull_meV_per_atom": 55, "magnetic_order": "none"}, "run_times": {"this_property": ["Our DFT code, r²SCAN single point with Bader charges (4 atoms, 14×14×14 k-mesh): 12 s on 4 vCPUs (AMD EPYC)."]}}